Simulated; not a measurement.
{"formula": "BiIn2Se4", "space_group": "I4/m", "property": "altermagnetism and spin splitting", "method": {"name": "r²SCAN+rVV10", "program": "dft", "known_error": "Its classing of a given order agreed with a second analysis for all 137 antiferromagnets in our tests, so it is as sure as the calculated order and structure."}, "notes": ["The values leave out spin–orbit coupling.", "The remaining notes are on the crystal's structure and ground state.", "Without spin–orbit coupling, the gap in r²SCAN+rVV10 of a compound of Pb, Bi or Po can be far wider than the real one, as it is in PbTe and Bi₂Te₃.", "With spin–orbit coupling a gap in r²SCAN+rVV10 is usually too narrow, so it needn't be nearer the real one than the gap without.", "r²SCAN+rVV10 can choose the wrong magnetic order, or give one to a crystal that really has none."], "caution": "The crystal's structure or ground state is in some doubt; see the notes after the results.", "values": {"is_altermagnet": false, "largest_spin_moment_within_a_sphere_μB": 0.37}, "structure": {"cell": {"a": 7.779, "c": 6.863}, "sites": [["Bi", "2a", 0, 0, 0], ["In", "4d", 0, 0.5, 0.25], ["Se", "8h", 0.1889, 0.3306, 0]], "relaxed_in": "r²SCAN+rVV10", "starting_structure": "a calculated one from the Alexandria database"}, "ground_state": {"method": "r²SCAN+rVV10", "program": "dft", "energy_above_hull_meV_per_atom": 82, "magnetic_order": "antiferromagnetic"}, "notes_on_the_results": {"notes": ["In the calculated order, spins are opposed in half of the Bi–Bi pairs at 6.48 Å and in none at 6.86 Å. The real crystal's pattern can be another.", "It isn't an altermagnet, since a translation takes one spin's atoms to the other's, which makes the two spins' bands the same at every k-point. None of the orders that were searched is one.", "The remaining notes are on the crystal's structure and ground state.", "The crystal lies 82 meV per atom above another structure of this formula, one built by analogy with a form of BiGa₂Se₄, in space group P4/nnc."]}}